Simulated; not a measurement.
{"formula": "Bi2ZnO4", "space_group": "C2/m", "property": "relaxed structure and formation energy", "method": {"name": "r²SCAN", "program": "dft", "known_error": "On layered and molecular crystals in our tests, it missed measured formation enthalpies by 0.09 eV per atom on average, and without dispersion forces made volumes 4% too large. Its competing phases and elements may have used one too. Put on one zero, their energies agreed within 0.13 meV per atom in nine of ten, but about one magnetic run in fifty ended in another state."}, "notes": ["A learned potential took the relaxation's first steps, and DFT finished it. No distortion of lower symmetry was looked for, except any that an order of spins or orbitals brings, so the crystal may be unstable against one.", "The values with spin–orbit coupling rest on a further run, with no atom moved. All the others leave it out. In our tests on four compounds of Pb, formation energies lay 0.12 eV per atom below measured enthalpies on average without the coupling, and 0.03 below with it.", "The hull is built from a list of measured and predicted phases of these elements, in the same method. Most of those were relaxed by a learned potential and then loosely by DFT, which in a few left the potential's cell as it was.", "Without spin–orbit coupling, which lowers free atoms of Tl, Pb, Bi and Po, the cohesive energy is too high.", "A label such as O1 counts that element's sites, in the structure's order.", "The formation energy is relative to rhombohedral Bi, hcp Zn and O₂ molecules.", "The gap of an oxide of Zn, Cd, In or tetravalent Sn in r²SCAN is often half the real one."], "caution": "Some of these results are doubtful; see the notes after them.", "structure": {"cell": {"a": 10.321, "b": 3.416, "c": 6.657, "beta": 116.09}, "sites": [["Bi", "4i", 0.2024, 0, 0.7278], ["Zn", "2a", 0, 0, 0], ["O", "4i", 0.1691, 0, 0.2997], ["O", "4i", 0.376, 0, 0.0575]], "relaxed_in": "r²SCAN", "before_relaxation": {"source": "a calculated one from the Alexandria database", "space_group": "C2/c", "cell": {"a": 12.54, "b": 3.531, "c": 10.804, "beta": 112.1}, "sites": [["Bi", "8f", 0.137, 0.2297, 0.0893], ["Zn", "4e", 0, 0.629, 0.25], ["O", "8f", 0.0382, 0.2573, 0.4146], ["O", "8f", 0.1473, 0.267, 0.7276]]}}, "values": {"formation_energy_eV_per_atom": -1.324, "energy_above_hull_meV_per_atom": 61, "cohesive_energy_eV_per_atom": 3.81, "band_gap_eV": 2.23, "gap_is_direct": false, "least_direct_gap_eV": 2.5, "density_g_per_cm3": 8.62, "volume_Å3_per_atom": 15.06, "magnetic_order": "none", "formation_energy_with_spin_orbit_eV_per_atom": -1.205, "band_gap_with_spin_orbit_eV": 2.14, "least_direct_gap_with_spin_orbit_eV": 2.42, "dimensions_of_bonding": 2, "is_polar": false, "nearest_neighbours_Å": {"Zn–O": 1.99, "Bi–O": 2.14}, "neighbours": {"Bi": "6 O (3 at 2.14 to 2.22 and 3 at 2.58 to 2.72 Å)", "Zn": "6 O (2 at 1.99 and 4 at 2.27 Å, the nearest two 180° apart) [ZnO₆ octahedron, uneven bonds, angles 82 to 98°]", "O1": "1 Zn at 1.99 Å and 3 Bi (2 at 2.22 and 1 at 2.72 Å)", "O2": "3 Bi (1 at 2.14 and 2 at 2.58 Å) and 2 Zn at 2.27 Å"}, "shortest_distances_of_other_pairs_Å": {"Bi–Zn": 3.28, "Bi–Bi": 3.42, "Zn–Zn": 3.42}, "lowest_mixture_of_other_formulas": [{"formula": "Bi2O3", "space_group": "P2_1/c", "share_of_atoms": 0.714, "formation_energy_eV_per_atom": -1.284, "structure_is_from": "the Materials Project"}, {"formula": "ZnO", "space_group": "P6_3mc", "share_of_atoms": 0.286, "formation_energy_eV_per_atom": -1.636, "structure_is_from": "the Materials Project"}], "energy_above_that_mixture_meV_per_atom": 61}, "notes_on_the_results": {"notes": ["The crystal's relaxation moved far from the starting structure.", "The crystal's relaxation began in space group C2/c with 14 atoms in the primitive cell, and ended within 0.03 Å of the higher symmetry of space group C2/m.", "Through its 6 O, Bi shares edges with 6 Bi and 3 Zn, and corners with 3 Zn. Through its 6 O, Zn shares edges with 6 Bi and 2 Zn, and corners with 6 Bi.", "The strongest bonds, judged by their lengths, form layers, and the shortest contact between those is Bi–O at 2.72 Å. The longer bonds between the layers would make it count as three-dimensional if all were about 0.1 Å shorter, so calling it layered says little about how firmly the layers hold.", "Another structure of this formula, one built by analogy with a form of ZnSb₂O₄, in space group P4_2/mbc, lies 12 meV per atom below the crystal. That structure has a formation energy of −1.336 eV per atom and 16.1 Å³ per atom, and is listed with 28 atoms in its primitive cell. On its own mesh of k-points, that structure's gap is 2.6 eV in r²SCAN.", "No moments survive from a start with parallel spins.", "The band gap is indirect, from the zone-boundary point k = (1, 0, −0.5) to the zone-boundary point k = (1, 0, 0). The least direct gap lies at the zone-boundary point k = (1, 0, 0). Here k is in the reciprocal axes of the conventional cell."]}, "run_times": {"relaxation_and_ground_state": ["The learned potential PET-MAD, first guess at the structure, which DFT may not use (14 atoms): 17 s on 4 vCPUs (Intel Xeon).", "r²SCAN single point (14 atoms, 54 k-points, spin-polarised): 22 s on 16 vCPUs (Intel Xeon).", "r²SCAN single point, 2 runs (7 atoms): 5 s (108 k-points, spin-polarised) and 7 s (54 k-points) on 4 vCPUs.", "r²SCAN relaxation, 3 runs: from 12 s (14 atoms, 54 k-points, 2 steps) to 39 s (14 atoms, 54 k-points, 11 steps) on 4 vCPUs (Intel Xeon), summing to 73 s.", "r²SCAN relaxation (14 atoms, 225 k-points, 2 steps): 7 s on 16 vCPUs (AMD EPYC).", "r²SCAN relaxation (7 atoms, 108 k-points, 2 steps): 3 s on one H100 GPU.", "r²SCAN single point with band energies, 3 runs (7 atoms, 108 k-points): from 7 s (bands at 31 k-points) to 15 s (bands at 10 k-points) on 4 vCPUs, summing to 35 s.", "r²SCAN+SOC single point with band energies (7 atoms, 54 k-points, bands at 12 k-points): 18 s on 4 vCPUs (Intel Xeon Platinum 8259CL).", "Together these used 18 vCPU-minutes and 3 s of an H100."]}}